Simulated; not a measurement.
{"formula": "Cs6ICl5", "space_group": "C2/m", "property": "effective masses", "method": {"name": "r²SCAN+rVV10 without spin–orbit coupling or phonons, as the bare bands' conductivity masses, averaged over each edge's carriers at 300 K", "program": "The DFT code and BoltzTraP2 26.3.1", "known_error": "We have no test on bands as narrow as its holes', whose masses depend strongly on the functional, and whose real carriers often hop as small polarons, while in our tests the electrons' masses of 12 semiconductors were 8% off HSE06's."}, "notes": ["A carrier's mass is the harmonic mean over directions.", "The distance to the next band is the least at one k-point, among the states within 0.1 eV of the edge.", "Spin–orbit coupling on its heavy atoms can change the masses markedly.", "Values are capped at 50 mₑ. A heavier mass is only rough, and the interpolation's noise can make it far too light.", "The remaining notes are on the crystal's structure and ground state.", "The gap of a halide in r²SCAN+rVV10 is typically 25 to 35% too narrow, by our tests.", "With spin–orbit coupling a gap in r²SCAN+rVV10 is usually too narrow, so it needn't be nearer the real one than the gap without."], "structure": {"cell": {"a": 8.64, "b": 14.961, "c": 8.636, "beta": 109.65}, "sites": [["Cs", "4i", 0.2666, 0, 0.7419], ["Cs", "8j", 0.236, 0.3235, 0.7396], ["I", "2a", 0, 0, 0], ["Cl", "2d", 0, 0.5, 0.5], ["Cl", "4g", 0, 0.3315, 0], ["Cl", "4h", 0, 0.1595, 0.5]], "relaxed_in": "r²SCAN+rVV10", "starting_structure": "a calculated one from the Alexandria database"}, "values": {"electron_mass_mₑ": 0.41, "electron_masses_by_direction_mₑ": {"at 3° from the normal to the ab plane": 0.42, "across that direction": 0.41}, "electron_density_of_states_mass_mₑ": 0.41, "effective_density_of_conduction_states_at_300_K_per_cm3": 6.5e+18, "conduction_bottom_at": "Γ", "distance_to_the_next_conduction_band_eV": 1.03, "hole_mass_mₑ": 7.3, "hole_masses_by_direction_mₑ": {"along [10−1]": 2.7, "along [101]": "over 50", "along b": "over 50"}, "hole_density_of_states_mass_mₑ": 15, "effective_density_of_valence_states_at_300_K_per_cm3": 1.5e+21, "valence_top_at": "Γ", "distance_to_the_next_valence_band_eV": 0.0}, "ground_state": {"method": "r²SCAN+rVV10", "program": "dft", "energy_above_hull_meV_per_atom": 51, "magnetic_order": "none"}, "notes_on_the_results": {"notes": ["Holes, whose edge lies at Γ: 2.68 mₑ along [10−1], 52 along [101] and 57 along b, with a harmonic mean of 7.33. Their density-of-states mass, with all bands and valleys, is 15.1 mₑ. At the edge's own wavevector, the next band lies 0.06 eV lower. Among the states within 0.1 eV of the edge, that vertical distance falls to zero."]}, "run_times": {"this_property": ["r²SCAN+rVV10 single point with band energies, 5 runs (12 atoms, 3×3×3 k-mesh): from 17 s (bands at 39 k-points) to 53 s (bands at 320 k-points) on 16 vCPUs (Intel Xeon), summing to 2.5 min.", "r²SCAN+rVV10 single point with band energies (12 atoms, 3×3×3 k-mesh, bands at 1 k-point): 21 s on 4 vCPUs (Intel Xeon).", "BoltzTraP2, band interpolation and Boltzmann transport (12 atoms, 4 bands, 517 irreducible k-points): 4 s on 4 vCPUs (Intel Xeon).", "Together these used 42 vCPU-minutes."]}}